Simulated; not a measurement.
{"formula": "TaMnRuSi", "space_group": "F-43m", "property": "relaxed structure and formation energy", "method": {"name": "r²SCAN", "program": "dft", "known_error": "On alloys and other crystals with few anions or none in our tests, it missed measured formation enthalpies by 0.05 eV per atom and volumes by 1.5% on average. Its competing phases and elements may have used any of our builds. Put on one zero, their energies agreed within 0.13 meV per atom in nine of ten, but about one magnetic run in fifty ended in another state."}, "notes": ["A learned potential took the relaxation's first steps, and DFT finished it. No distortion of lower symmetry was looked for, except any that an order of spins or orbitals brings, so the crystal may be unstable against one.", "The values with spin–orbit coupling rest on a further run, with no atom moved. All the others leave it out.", "The hull is built from a list of measured and predicted phases of these elements, in the same method. Most of those were relaxed by a learned potential and then loosely by DFT, which in a few left the potential's cell as it was.", "In our tests the cohesive energies of 22 transition metals missed by 0.4 eV per atom on average, and a compound carries its elements' errors in proportion.", "Our list of phases has no other structure of this formula, so none was compared."], "caution": "Some of these results are doubtful; see the notes after them.", "values": {"formation_energy_eV_per_atom": -0.478, "energy_above_hull_meV_per_atom": 83, "cohesive_energy_eV_per_atom": 6.02, "band_gap_eV": 0.0, "states_at_fermi_level_per_eV_per_atom": 0.013, "unenhanced_sommerfeld_coefficient_mJ_per_K2_per_mol_of_atoms": 0.03, "density_g_per_cm3": 11.43, "volume_Å3_per_atom": 13.26, "magnetic_order": "none", "formation_energy_with_spin_orbit_eV_per_atom": -0.481, "band_gap_with_spin_orbit_eV": 0.0, "states_at_fermi_level_with_spin_orbit_per_eV_per_atom": 0.014, "dimensions_of_bonding": 3, "is_polar": false, "nearest_neighbours_Å": {"Mn–Si": 2.58, "Ta–Mn": 2.58, "Ta–Ru": 2.58}, "neighbours": {"Ta": "4 Mn at 2.58 Å, 4 Ru at 2.58 Å and 6 Si at 2.98 Å", "Mn": "4 Ta at 2.58 Å, 4 Si at 2.58 Å and 6 Ru at 2.98 Å", "Ru": "4 Ta at 2.58 Å, 4 Si at 2.58 Å and 6 Mn at 2.98 Å", "Si": "4 Mn at 2.58 Å, 4 Ru at 2.58 Å and 6 Ta at 2.98 Å"}, "lowest_mixture_of_other_formulas": [{"formula": "TaMnSi", "space_group": "Pnma", "share_of_atoms": 0.469, "formation_energy_eV_per_atom": -0.581, "structure_is_by_analogy": true}, {"formula": "Ru2MnSi", "space_group": "Fm-3m", "share_of_atoms": 0.25, "formation_energy_eV_per_atom": -0.57, "structure_is_from": "the Materials Project"}, {"formula": "Ta2MnRu3", "space_group": "P4/mmm", "share_of_atoms": 0.188, "formation_energy_eV_per_atom": -0.429, "structure_is_from": "Alexandria"}, {"formula": "TaRuSi", "space_group": "Pnma", "share_of_atoms": 0.094, "formation_energy_eV_per_atom": -0.709, "structure_is_by_analogy": true}], "energy_above_that_mixture_meV_per_atom": 83}, "structure": {"cell": {"a": 5.964}, "sites": [["Ta", "4a", 0, 0, 0], ["Mn", "4c", 0.25, 0.25, 0.25], ["Ru", "4d", 0.75, 0.75, 0.75], ["Si", "4b", 0.5, 0.5, 0.5]], "relaxed_in": "r²SCAN", "before_relaxation": {"source": "a calculated one from the Open Quantum Materials Database", "space_group": "F-43m", "cell": {"a": 6.001}, "sites": [["Ta", "4a", 0, 0, 0], ["Mn", "4c", 0.25, 0.25, 0.25], ["Ru", "4d", 0.75, 0.75, 0.75], ["Si", "4b", 0.5, 0.5, 0.5]]}}, "notes_on_the_results": {"notes": ["The states at the Fermi level are averaged over about 0.1 eV. The mesh of k-points doesn't resolve so few, so they and the Sommerfeld coefficient are only rough.", "The formation energy is relative to bcc Ta, antiferromagnetic δ-Mn (lower in r²SCAN than its usual form), hcp Ru and diamond Si.", "No lower state came from starting with parallel or opposed spins.", "Any gap is under 0.05 eV, as the valence and conduction bands touch or nearly do. They are at most 0.01 eV apart.", "With spin–orbit coupling it has no gap, as the valence and conduction bands overlap by at least 0.02 eV.", "Its bands, in r²SCAN, touch or overlap only slightly, and that functional can close a real gap."]}, "run_times": {"relaxation_and_ground_state": ["The learned potential PET-OMat, first guess at the structure, which DFT may not use (4 atoms): 8 s on 4 vCPUs (Intel Xeon).", "r²SCAN single point, 7 runs: from 4 s (4 atoms, 9×9×9 k-mesh, light settings) to 15 s (8 atoms, 256 k-points, spin-polarised, light settings) on 4 vCPUs (AMD EPYC), summing to 61 s.", "r²SCAN relaxation, 2 runs (4 atoms): 9 s (9×9×9 k-mesh, 5 steps) and 13 s (16×16×16 k-mesh, 2 steps) on 4 vCPUs (AMD EPYC).", "r²SCAN relaxation, 2 runs (8 atoms, 294 k-points, spin-polarised, 7 steps): 15 to 20 s each on 16 vCPUs (AMD EPYC).", "r²SCAN single point (4 atoms, 8×8×8 k-mesh, spin-polarised, light settings): 9 s on 4 vCPUs (AMD EPYC).", "r²SCAN single point with band energies, 3 runs (4 atoms, 1,024 k-points): from 5 s (bands at 145 k-points) to 12 s (bands at 413 k-points) on 4 vCPUs (AMD EPYC), summing to 22 s.", "r²SCAN single point with density of states (4 atoms, 14×14×14 k-mesh): 9 s on 4 vCPUs (AMD EPYC).", "r²SCAN+SOC single point with density of states (4 atoms, 14×14×14 k-mesh): 8 s on 16 vCPUs (AMD EPYC).", "r²SCAN+SOC single point with band energies (4 atoms, 14×14×14 k-mesh, bands at 7 k-points): 17 s on 4 vCPUs (AMD EPYC).", "Together these used 21 vCPU-minutes."]}}